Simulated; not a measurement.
{"formula": "FeAuSb4", "space_group": "P2/m", "property": "magnetic moments under pressure", "method": {"name": "r²SCAN, from cells of slightly less and more volume with the shape and atoms relaxed, at 0 K", "program": "dft", "known_error": "In our tests of r²SCAN on three strongly magnetic metals, the net moment's fall with pressure was within 12% of the measured one in two of them, but three times too small in YFe₂, and in 29 crystals whose d ln m/d ln V was 1 or more, another meta-GGA found no magnetic order in half, and typically differed by a factor of two in the rest."}, "notes": ["The values leave out spin–orbit coupling.", "The remaining notes are on the crystal's structure and ground state.", "r²SCAN puts the magnetic metals Cr, Fe and Co too low in energy beside many of their compounds, so one that has been made can seem unstable, most of all where that element is among its competing phases.", "r²SCAN can give a metal moments that are too large, or that the real one lacks, and can choose the wrong order."], "structure": {"cell": {"a": 5.425, "b": 3.988, "c": 6.591, "beta": 90.63}, "sites": [["Fe", "1a", 0, 0, 0], ["Au", "1h", 0.5, 0.5, 0.5], ["Sb", "2m", 0.1905, 0, 0.3512], ["Sb", "2n", 0.2759, 0.5, 0.877]], "relaxed_in": "r²SCAN", "starting_structure": "a guess, made by putting other elements into another crystal's structure, and relaxing or resizing it with learned potentials"}, "values": {"log_moment_slope_with_log_volume": 2.66, "hydrostatic_bulk_modulus_GPa": 74.5}, "ground_state": {"method": "r²SCAN", "program": "dft", "energy_above_hull_meV_per_atom": 35, "magnetic_order": "antiferromagnetic"}, "notes_on_the_results": {"notes": ["With 2% less and more volume (steps of 0.02 in ln V), and the shape and atoms relaxed, in the same magnetic order, the pressure changes by +1.57 and −1.41 GPa, which is a bulk modulus of 74.5 GPa. Each 1% of volume changes a by 0.21%, b by 0.50% and c by 0.29%, and the angles too.", "The integral of the spin density's size, which is 0.41 μB per atom, changes by −5.30% when squeezed and by +5.35% when stretched, so d ln m/d ln V is 2.66."]}, "run_times": {"this_property": ["r²SCAN relaxation in a fixed cell, 7 runs (12 atoms, 336 k-points, spin-polarised): from 37 s (1 step) to 2.1 min (4 steps) on 16 vCPUs, summing to 6.8 min."]}}